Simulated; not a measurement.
{"formula": "Sr3Sb4S9", "space_group": "Pna2_1", "property": "band gap under pressure", "method": {"name": "r²SCAN+rVV10, from cells of slightly less and more volume with the shape and atoms relaxed, at 0 K", "program": "dft", "known_error": "In our tests of r²SCAN on nine mostly stiff crystals without moments, the gap's dE/d ln V was on average 1.0 eV from the measured one and its dE/dP 7 meV per GPa, though a soft crystal's error per GPa can be many times that."}, "notes": ["The slopes leave out spin–orbit coupling, which can change them.", "The remaining notes are on the crystal's structure and ground state.", "The gap in r²SCAN+rVV10 is typically 20 to 30% too narrow, by our tests."], "structure": {"cell": {"a": 16.401, "b": 24.094, "c": 4.055}, "sites": [["Sr", "4a", 0.0563, 0.2336, 0], ["Sr", "4a", 0.1231, 0.0543, -0.0083], ["Sr", "4a", 0.1732, 0.6742, 0.5197], ["Sb", "4a", 0.0326, 0.3924, 0.5785], ["Sb", "4a", 0.0914, 0.8938, 0.9256], ["Sb", "4a", 0.1636, 0.5084, 0.0545], ["Sb", "4a", 0.2473, 0.3223, 0.5957], ["S", "4a", 0.0385, 0.6966, 0.0142], ["S", "4a", 0.0495, 0.1377, 0.4754], ["S", "4a", 0.0614, 0.5693, 0.5011], ["S", "4a", 0.0629, 0.963, 0.4824], ["S", "4a", 0.1351, 0.8043, 0.5057], ["S", "4a", 0.136, 0.3478, 0.006], ["S", "4a", 0.2044, 0.2261, 0.5363], ["S", "4a", 0.2425, 0.4668, 0.5129], ["S", "4a", 0.248, 0.5915, 0.0114]], "relaxed_in": "r²SCAN+rVV10", "starting_structure": "a measured one from the Crystallography Open Database"}, "values": {"gap_slope_with_pressure_meV_per_GPa": -109, "gap_slope_with_log_volume_eV": 3.9, "least_direct_gap_slope_with_log_volume_eV": 3.78, "hydrostatic_bulk_modulus_GPa": 35.9}, "ground_state": {"method": "r²SCAN+rVV10", "program": "dft", "energy_above_hull_meV_per_atom": 0, "band_gap_eV": 1.31, "band_gap_with_spin_orbit_eV": 1.26, "magnetic_order": "none"}, "notes_on_the_results": {"notes": ["With 2% less and more volume (steps of 0.02 in ln V), and the shape and atoms relaxed, the pressure changes by +0.77 and −0.66 GPa, which is a bulk modulus of 35.9 GPa. Each 1% of volume changes a by 0.15%, b by 0.41% and c by 0.43%.", "The r²SCAN+rVV10 gap changes by −78 meV when squeezed and by +78 meV when stretched, so dE/d ln V is 3.90 eV and dE/dP is −108.8 meV per GPa.", "The least direct gap changes by −75 meV when squeezed and by +77 meV when stretched, so its dE/d ln V is 3.78 eV and its dE/dP is −105.5 meV per GPa."]}, "run_times": {"this_property": ["r²SCAN+rVV10 relaxation in a fixed cell, 6 runs (64 atoms, 28 k-points): from 1.8 min (4 steps) to 3.6 min (7 steps) on 16 vCPUs (Intel Xeon), summing to 16 min.", "r²SCAN+rVV10 single point with band energies, 3 runs (64 atoms, 8 k-points, bands at 26 k-points): 55 s to 1.7 min each on 16 vCPUs, summing to 3.8 min.", "Together these used 5.3 vCPU-hours."]}}